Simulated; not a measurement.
{"step": "CH3N(CH2)CH3* → CH3N(CH)CH3* + H*", "face": "Ir(111)", "about": "Part of a network of reactions for the thermal atomic layer deposition of Ir on itself. The slab was cut from the crystal at rev-vdW-DF2's lattice (a = 3.859 Å), and is 11.1 Å thick, with its lowest 67% of atoms held. In rev-vdW-DF2's tests of this slab with Cl, CO and an adatom, a finer k-mesh than the energies' moved an energy of adsorption by up to 0.02 eV (1.0%), a wider cell (where the site was the same) by 0.05 eV (2.3%), and more held layers by 0.06 eV (2.9%), where the percentages are of those energies' mean size.", "method": "Plane-wave PAW DFT in our DFT code. rev-vdW-DF2 made the structures and vibrations, from starts that learned potentials proposed, and r²SCAN+rVV10, optB88-vdW and RPBE are single points on those structures. optB88-vdW is close kin to rev-vdW-DF2, so their agreement shows little, and RPBE has no dispersion, so it binds large fragments too weakly. A star marks what is adsorbed. Each fragment is alone in its cell on a clean face, where a film that grows is crowded and rough. Energies are electronic, with no zero-point energy unless they say so. The slab is Ir96, with its lowest 64 atoms held, in a cell of 1.03 nm² by 30 Å, with a dipole correction. Its k-mesh is 2×2 shifted for structures and 3×3 shifted for energies, which are extrapolated from a Gaussian smearing of 0.2 eV. Each energy had a search for lower electronic states. rev-vdW-DF2's also tested for a magnet, and the other methods have spin only where it found one. Wavenumbers are with the slab held still, so by the reduced mass the stretch of a bond to one of its atoms is too low, by up to about half where that atom is much the lighter. Reactants and products are each at their lowest found, and apart, from runs that aren't among those timed here. Atoms count as bonded within 1.22 times the sum of their covalent radii plus 0.1 Å, and hollows of different stacking aren't told apart.", "search": "The learned potential PET-MAD began 18 scans and 40 guesses with the bonds half made, and refined the lowest, which it also tried at 24 other places. Another learned potential climbed from 32 copies of the lowest tops. DFT tried 1 of the lowest paths, and a lower one may exist. Moves between sites and conformers are taken to be faster than the step. One calculator jumped between all these structures, which is the likely cause of any warning on its trajectory's energy.", "known_errors": ["Against 15 barriers of small molecules on Ru, Rh, Ir and NiAl, derived from measurements (three are those of functionals that match molecular beams, one of them RPBE), the mean absolute error was 0.41 eV (46% of the mean size) in rev-vdW-DF2, 0.50 (55%) in r²SCAN+rVV10, 0.35 (39%) in optB88-vdW and 0.16 (18%) in RPBE. On average rev-vdW-DF2 put the 7 from the gas 0.56 eV (77%) too low, the 5 splittings on the surface 0.29 eV (31%) too low and the 3 recombinations 0.28 eV (22%) too high. In rev-vdW-DF2, 29 differences between them of over 0.2 eV (0.87 on average) were 58% off, and 86% had the right sign. So rev-vdW-DF2 missed our pass mark (0.2 eV and 25%, with differences under 50% off and 85% right in sign). RPBE met it. Trends between faces are barely tested. No measured case had a halogen, a precursor or a large ligand, or was on Mo or a silicide.", "A random 162 steps were searched again on PET-MAD alone, about three times as hard and from another seed. In rev-vdW-DF2 its top was over 0.1 eV lower (about 14% of a typical barrier) in 24, and that much higher in 11. Only 10 of the lower ones were converged saddles that lead to the products, and those were at most 0.5 eV lower.", "As a test of the program alone, VASP made r²SCAN+rVV10 single points on the same structures for 1099 steps of smaller fragments without spin. Its barriers differed from our DFT code's by a mean 0.004 eV (0.6% of their mean size), and by at most 0.03."], "outcome": "The top is a saddle that was converged on DFT's forces, with a negative curvature along its mode. DFT relaxations from its two sides gave the structures before and after it. Those could stop at 0.05 eV/Å, so either may be a shelf and no true minimum.", "top_above_the_reactants_eV": {"rev-vdW-DF2": 0.42, "r²SCAN+rVV10": 0.35, "optB88-vdW": 0.54, "RPBE": 0.51, "range": "0.19 eV, 42% of their mean size (0.19 eV without RPBE)"}, "reaction_energy_eV": {"rev-vdW-DF2": -0.26, "r²SCAN+rVV10": -0.34, "optB88-vdW": -0.18, "RPBE": -0.19, "range": "0.16 eV, 66% of their mean size (0.16 eV without RPBE)", "signs": "agree"}, "rates": {"about": "By transition-state theory, at kT/h over the highest in free energy of the top and the two sides, with no tunnelling, diffusion or count of equivalent paths. Where two fragments meet, a constant is per site, and is to be multiplied by both coverages. The adsorbate's atoms vibrate harmonically on a rigid slab, with imaginary modes and those under 50 cm⁻¹ raised to that, which understates the entropy of what is loosely bound.", "°C": [200, 300, 400], "forward": {"rev-vdW-DF2_zero_point_change_to_the_top_eV": -0.16, "rev-vdW-DF2_prefactor_over_the_top_at_300_°C_per_s": "4.4e+12", "log10_rate_constant_per_s": {"rev-vdW-DF2": [9.8, 10.4, 10.8], "r²SCAN+rVV10": [10.5, 10.9, 11.2], "optB88-vdW": [8.5, 9.3, 9.8], "RPBE": [8.8, 9.5, 10.0], "range": [2.0, 1.6, 1.4], "range_without_RPBE": [2.0, 1.6, 1.4]}}, "backward": {"rev-vdW-DF2_zero_point_change_to_the_top_eV": 0.0, "rev-vdW-DF2_prefactor_over_the_top_at_300_°C_per_s": "5.3e+12", "log10_rate_constant_per_s": {"rev-vdW-DF2": [5.5, 6.8, 7.7], "r²SCAN+rVV10": [5.4, 6.7, 7.6], "optB88-vdW": [5.2, 6.5, 7.4], "RPBE": [5.4, 6.7, 7.6], "range": [0.3, 0.3, 0.3], "range_without_RPBE": [0.3, 0.3, 0.3]}}}, "in_rev-vdW-DF2": {"apart": {"CH3N(CH2)CH3*": "C to 1 Ir; N to 1 Ir", "CH3N(CH)CH3*": "C to 2 Ir; N to 1 Ir", "H*": "H to 1 Ir"}, "along_the_path": {"before": {"eV_against_the_top_on_the_structures_mesh": -0.41, "parting_C1–H2_Å": 1.1, "bonded": "C to 1 Ir; N to 1 Ir"}, "top": {"eV_against_the_top_on_the_structures_mesh": 0.0, "parting_C1–H2_Å": 1.45, "bonded": "C to 2 Ir; H to 1 Ir; N to 1 Ir"}, "after": {"eV_against_the_top_on_the_structures_mesh": -0.55, "parting_C1–H2_Å": 2.91, "bonded": "C to 2 Ir; H to 2 Ir; N to 1 Ir"}}, "at_the_top": {"bonds_to_the_slab_Å": {"C1–Ir(s)": [2.08, 2.2], "H2–Ir(s)": [1.67], "N4–Ir(s)": [2.18]}, "own_bonds_Å": {"C1–N4": 1.49, "N4–C5": 1.49, "N4–C9": 1.49}, "bader_charge_e": -0.02, "bader_charges_e": {"C1": 0.04, "N4": -0.9, "C5": 0.28, "C9": 0.28}, "work_function_eV": {"clean": 5.75, "with_it": 4.4}, "d_band_centre_of_the_bonded_atoms_when_clean_eV": -2.13, "largest_move_of_a_slab_atom_Å": 0.13, "wavenumbers_cm-1": "733i 117 143 181 246 257 289 301 409 486 516 617 654 802 922 978 992 1072 1121 1137 1190 1215 1369 1397 1408 1411 1429 1435 1941 2903 2905 2908 2970 2981 3035 3038", "structure_Å": "C1 0.00 0.00 1.73; H2 -0.32 -1.42 1.79; H3 0.68 -0.15 2.58; N4 -1.26 0.68 2.14; C5 -2.16 -0.16 2.97; H6 -3.09 0.40 3.15; H7 -2.41 -1.09 2.43; H8 -1.67 -0.40 3.92; C9 -0.96 1.91 2.92; H10 -0.53 1.63 3.90; H11 -1.89 2.47 3.07; H12 -0.24 2.53 2.37; Ir(s) -0.43 -1.45 0.12; Ir(s) 0.91 0.92 0.10; Ir(s) -1.88 0.98 0.07"}}, "run_times": ["a search for a fragment's poses with the learned potential PET-MAD (108 atoms): 460 s on 16 vCPUs (AMD EPYC).", "a search for a step's saddles with the learned potential PET-MAD (108 atoms): 1,180 s on 16 vCPUs (AMD EPYC).", "rev-vdW-DF2 search for a saddle and its ends in our DFT code, with the learned potential PET-MAD choosing the steps (108 atoms): 1,035 s on 16 vCPUs (Intel Xeon).", "rev-vdW-DF2 relaxation of a slab in our DFT code (96 atoms): 58 s on 16 vCPUs (AMD EPYC).", "rev-vdW-DF2 single point on a slab in our DFT code, with a search for lower electronic states, 3 runs (96 to 108 atoms): 37 to 2,055 s each on 16 vCPUs (AMD EPYC, Intel Xeon).", "r²SCAN+rVV10 single point on a slab in our DFT code, with a search for lower electronic states, 2 runs (96 to 108 atoms): 276 to 300 s each on 16 vCPUs (AMD EPYC).", "optB88-vdW single point on a slab in our DFT code, with a search for lower electronic states, 2 runs (96 to 108 atoms): 70 to 93 s each on 16 vCPUs (AMD EPYC).", "RPBE single point on a slab in our DFT code, with a search for lower electronic states, 2 runs (96 to 108 atoms): 52 to 81 s each on 16 vCPUs (AMD EPYC, Intel Xeon).", "searches for saddles and their ends with a learned potential, and not DFT (108 atoms): 8 s on one shared H100.", "rev-vdW-DF2 force constants of an adsorbate by finite differences in our DFT code, 2 runs (108 atoms): 2,264 to 3,093 s each on 16 vCPUs (Intel Xeon)."]}